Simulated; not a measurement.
{"formula": "Co21B6Sb2", "space_group": "Fm-3m", "property": "plasma frequency and Fermi velocity", "method": {"name": "r²SCAN", "program": "The DFT code and BoltzTraP2 26.3.1", "known_error": "In our tests on 28 metals, its plasma frequencies missed the measured ones by 13% in the median and were mostly too high, most of all in the magnets Fe and FeSn, at 1.7 and 2.6 times the measured."}, "notes": ["BoltzTraP2 interpolated the bands from 1240 irreducible k-points. The sums over the Fermi surface are at 300 K, without spin–orbit coupling. The plasma frequency is Drude's, unscreened. All electrons are taken to have one mean free path λ, which isn't calculated. Correlations that make electrons heavier are left out.", "These are the figures of the magnetic order that is given, and can change much with that order.", "The remaining notes are on the crystal's structure and ground state.", "r²SCAN puts the magnetic metals Cr, Fe and Co too low in energy beside many of their compounds, so one that has been made can seem unstable, most of all where that element is among its competing phases.", "r²SCAN can give a metal moments that are too large, or that the real one lacks, and can choose the wrong order."], "structure": {"cell": {"a": 10.501}, "sites": [["Co", "4a", 0, 0, 0], ["Co", "32f", 0.3837, 0.3837, 0.3837], ["Co", "48h", 0, 0.1695, 0.1695], ["B", "24e", 0.2771, 0, 0], ["Sb", "8c", 0.25, 0.25, 0.25]], "relaxed_in": "r²SCAN", "starting_structure": "a measured one from the Crystallography Open Database"}, "values": {"plasma_frequency_eV": 2.62, "rms_fermi_velocity_1e5_m_per_s": 1.7, "resistivity_times_mean_free_path_1e-16_ohm_m2": 14.9, "spin_polarisation_of_current_percent": 55}, "ground_state": {"method": "r²SCAN", "program": "dft", "energy_above_hull_meV_per_atom": 49, "magnetic_order": "ferromagnetic"}, "notes_on_the_results": {"notes": ["The mean plasma frequency is 2.31 eV for the majority spin and 1.24 eV for the minority spin, which add in squares. In these sums the two spins have 0.28 and 0.63 states per eV and atom, with root-mean-square velocities of 2.69 and 0.97 × 10⁵ m/s. With one relaxation time, the current's spin polarisation is 55%, in favour of the majority spin."]}, "run_times": {"this_property": ["r²SCAN single point with band energies, 25 runs (29 atoms, 7×7×7 k-mesh, spin-polarised): from 35 s (bands at 20 k-points) to 99 s (bands at 177 k-points) on 16 vCPUs (AMD EPYC), summing to 30 min.", "BoltzTraP2, band interpolation and Boltzmann transport, 6 runs (29 atoms): from 9 s (33 bands, 20 irreducible k-points) to 65 s (35 bands, 1,240 irreducible k-points) on 4 vCPUs (AMD EPYC), summing to 2.3 min.", "Together these used 8.2 vCPU-hours."]}}